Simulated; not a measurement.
{"material": "amorphous B₀.₆Lu₀.₄O₁.₅ on GaN", "family": "amorphous insulators on GaN and silicon carbide", "design": {"channel": "GaN", "host": "B", "guest": "Lu", "share": 0.4, "nitrogen": 0}, "what": "one cell of amorphous B₀.₆Lu₀.₄O₁.₅", "formula": "Lu19B29O72", "method": "Quenched from the melt with the learned potential PET-MAD, which also gave the vibrations, and relaxed with its cell in r²SCAN (our DFT code). The gap with vibrations is from one snapshot, so its difference from the gap at rest is noisy. A gap is at Γ. It passes over one filled level for every 20 anions, and up to as many empty ones that are spread over fewer than ten atoms. The optical permittivity is from r²SCAN in VASP.", "check_against_measurements": {"summary": "Barriers for holes were compared with 18 photoemission values from three groups, mostly of simple oxides on GaN. A change of insulator within one group's values was 0.63 eV off, against 1.03 eV for predicting no change, but among the metal oxides alone it was hardly better than predicting no change. Barriers for electrons failed the same check (1.6 eV off, no better than no change), and oxynitrides, the interface's own dipole and the other properties are unchecked.", "properties": {"barrier for holes": {"bar": "missed, with an error in a change of 0.63 eV, where 0.5 was allowed and predicting no change gives 1.03", "least_change_taken_as_resolved": "0.65 eV"}}, "failed": {"barrier for electrons": "an error in a change of 1.63 eV, against a bar of 0.50 and 1.60 for predicting no change"}}, "known_limit": "Against 12 measured cases on GaN and SiC, ten of this method's conduction edges were within about 0.8 eV, as often high as low. MgO's was about 3 eV too low, and that of an oxide of Al and Ti 1.5 eV too high. So a change in the barrier for electrons between insulators was no better than predicting none.", "caveats": ["By our own rule, a cell is partly crystallised if its cations' strongest Bragg peak is over half a perfect crystal's. Glassy ones have 0.15 to 0.4 of it, and some lie between.", "The hybrid's gaps of these glasses can miss those of real films by about 2 eV either way. Silica's is 9.9 eV against a measured 8.9 (Afanas'ev and Stesmans, 2000), and MgO's barriers on GaN are 2.3 eV for holes and 0.1 for electrons, against a measured 1.2 and 2.8 (Supardan and colleagues, 2019)."], "quench_ps": 14.7, "partly_crystallised": false, "density_g_cm3": 5.403, "optical_permittivity_zz": 2.828, "gap_ev": {"r2scan": 5.06, "hse06": 6.298, "dielectric_dependent_pbe0": 8.072, "dielectric_dependent_pbe0_with_vibrations": 7.881}, "cations": {"B": {"anions_around": 3.034, "median_bond_angstrom": 1.378}, "Lu": {"anions_around": 6.947, "median_bond_angstrom": 2.267}}, "largest_force_left_ev_angstrom": 0.041, "structure_from_learned_potential": {"lattice_angstrom": [[11.435, 0.0, 0.0], [0.0, 11.435, 0.0], [0.0, 0.0, 11.435]], "sites_fractional": [["O", 0.158, 0.1497, 0.332], ["B", 0.9949, 0.5635, 0.4355], ["O", 0.3323, 0.2737, 0.1729], ["O", 0.7218, 0.011, 0.4295], ["B", 0.606, 0.2691, 0.0037], ["O", 0.2509, 0.4931, 0.3456], ["B", 0.6314, 0.213, 0.2036], ["Lu", 0.5222, 0.7306, 0.6041], ["O", 0.3947, 0.7617, 0.7381], ["B", 0.1559, 0.4566, 0.744], ["O", 0.7647, 0.3915, 0.6057], ["O", 0.9, 0.0056, 0.8643], ["O", 0.3033, 0.4938, 0.5408], ["Lu", 0.3868, 0.8761, 0.8997], ["O", 0.9459, 0.8158, 0.5732], ["O", 0.3011, 0.9889, 0.4214], ["O", 0.9428, 0.1918, 0.3353], ["O", 0.0383, 0.9216, 0.989], ["B", 0.5343, 0.0419, 0.6074], ["B", 0.6383, 0.0649, 0.3654], ["O", 0.2738, 0.87, 0.0588], ["O", 0.7008, 0.9776, 0.8138], ["O", 0.9666, 0.9351, 0.406], ["O", 0.2706, 0.4082, 0.974], ["O", 0.2932, 0.1237, 0.6177], ["B", 0.0157, 0.8653, 0.492], ["Lu", 0.1305, 0.7392, 0.0207], ["O", 0.5665, 0.8469, 0.9035], ["B", 0.6463, 0.679, 0.3726], ["B", 0.3469, 0.7304, 0.1957], ["O", 0.0699, 0.337, 0.0938], ["B", 0.9071, 0.3852, 0.924], ["O", 0.3162, 0.0055, 0.2099], ["B", 0.8736, 0.4217, 0.3158], ["Lu", 0.5298, 0.6032, 0.1302], ["O", 0.3268, 0.6376, 0.1227], ["O", 0.3213, 0.995, 0.7735], ["B", 0.4515, 0.3223, 0.1574], ["O", 0.2776, 0.4684, 0.7765], ["Lu", 0.6803, 0.2659, 0.719], ["O", 0.4906, 0.2914, 0.0359], ["O", 0.4949, 0.9386, 0.5952], ["O", 0.1335, 0.8431, 0.4807], ["Lu", 0.4372, 0.8754, 0.3544], ["O", 0.9832, 0.6969, 0.921], ["Lu", 0.8196, 0.6215, 0.9428], ["O", 0.5272, 0.2562, 0.242], ["B", 0.0657, 0.2632, 0.9926], ["O", 0.7495, 0.7739, 0.8368], ["B", 0.5373, 0.4902, 0.662], ["B", 0.2983, 0.4327, 0.4372], ["O", 0.5973, 0.5975, 0.3035], ["O", 0.7051, 0.7762, 0.636], ["O", 0.5501, 0.5466, 0.5569], ["O", 0.0989, 0.5871, 0.1459], ["B", 0.2816, 0.7252, 0.7558], ["B", 0.0516, 0.1765, 0.3325], ["O", 0.566, 0.1454, 0.6215], ["O", 0.3712, 0.7686, 0.4991], ["O", 0.3437, 0.2067, 0.7981], ["O", 0.6898, 0.1323, 0.2734], ["O", 0.3321, 0.3164, 0.4409], ["B", 0.9745, 0.4048, 0.1211], ["Lu", 0.8573, 0.0249, 0.2776], ["O", 0.777, 0.7163, 0.1011], ["O", 0.8482, 0.4355, 0.8373], ["O", 0.9596, 0.426, 0.2349], ["Lu", 0.253, 0.4607, 0.1603], ["Lu", 0.3193, 0.2096, 0.9835], ["O", 0.7831, 0.8431, 0.2719], ["B", 0.0001, 0.9429, 0.8714], ["B", 0.9738, 0.9489, 0.0871], ["B", 0.54, 0.5518, 0.876], ["O", 0.6425, 0.2787, 0.8955], ["O", 0.4598, 0.7752, 0.1908], ["O", 0.9783, 0.2906, 0.9129], ["O", 0.7655, 0.3836, 0.3085], ["O", 0.6783, 0.2327, 0.0963], ["O", 0.5946, 0.7794, 0.418], ["O", 0.5218, 0.0516, 0.3691], ["B", 0.3241, 0.9726, 0.0964], ["Lu", 0.7841, 0.8351, 0.4704], ["O", 0.4288, 0.524, 0.9126], ["B", 0.3182, 0.1085, 0.7339], ["Lu", 0.3228, 0.3203, 0.6379], ["O", 0.2764, 0.766, 0.2878], ["O", 0.036, 0.5818, 0.5441], ["O", 0.0214, 0.0096, 0.1769], ["Lu", 0.9335, 0.456, 0.6639], ["O", 0.0573, 0.7788, 0.2021], ["O", 0.208, 0.7193, 0.6619], ["O", 0.3857, 0.035, 0.0152], ["O", 0.4484, 0.4448, 0.1731], ["O", 0.8051, 0.1339, 0.7292], ["O", 0.1279, 0.3666, 0.6722], ["O", 0.8474, 0.6394, 0.7191], ["O", 0.8986, 0.4423, 0.0344], ["B", 0.8042, 0.8147, 0.1578], ["B", 0.0628, 0.6633, 0.2296], ["B", 0.7678, 0.7281, 0.724], ["Lu", 0.6967, 0.4733, 0.4541], ["O", 0.8561, 0.9166, 0.0983], ["O", 0.6203, 0.5748, 0.9595], ["O", 0.5646, 0.5656, 0.7571], ["O", 0.752, 0.6506, 0.4266], ["O", 0.2446, 0.7268, 0.8686], ["O", 0.0626, 0.8976, 0.7847], ["O", 0.5069, 0.3779, 0.6753], ["B", 0.8056, 0.0406, 0.7976], ["B", 0.6691, 0.8704, 0.8556], ["O", 0.0747, 0.5345, 0.7775], ["O", 0.0423, 0.6318, 0.3477], ["B", 0.3248, 0.4673, 0.8888], ["Lu", 0.2227, 0.6556, 0.4712], ["Lu", 0.0295, 0.721, 0.736], ["Lu", 0.3559, 0.1583, 0.3339], ["Lu", 0.2839, 0.9203, 0.5909], ["Lu", 0.1565, 0.9273, 0.2988], ["O", 0.9115, 0.4752, 0.4238], ["O", 0.14, 0.1776, 0.9808]]}, "structure_after_r2scan": {"lattice_angstrom": [[11.402, -0.285, -0.11], [-0.285, 11.051, 0.102], [-0.11, 0.102, 11.693]], "sites_fractional": [["O", 0.1694, 0.1455, 0.3287], ["B", 0.9783, 0.5286, 0.4276], ["O", 0.3418, 0.2718, 0.1697], ["O", 0.73, 0.0127, 0.4229], ["B", 0.6184, 0.2793, 0.0181], ["O", 0.2518, 0.4802, 0.3417], ["B", 0.6602, 0.2581, 0.2259], ["Lu", 0.5209, 0.7296, 0.6081], ["O", 0.3891, 0.7576, 0.7362], ["B", 0.1603, 0.4443, 0.7418], ["O", 0.7666, 0.3798, 0.6112], ["O", 0.9238, 0.0437, 0.8729], ["O", 0.3018, 0.4851, 0.536], ["Lu", 0.3838, 0.8784, 0.8939], ["O", 0.9542, 0.7977, 0.5695], ["O", 0.3113, 0.9827, 0.4144], ["O", 0.9573, 0.1845, 0.3551], ["O", 0.0318, 0.916, 0.9918], ["B", 0.5403, 0.0435, 0.5952], ["B", 0.6481, 0.066, 0.3549], ["O", 0.2726, 0.8665, 0.0527], ["O", 0.7253, 0.0427, 0.8027], ["O", 0.9656, 0.9249, 0.4046], ["O", 0.2742, 0.4143, 0.9681], ["O", 0.2952, 0.1172, 0.6148], ["B", 0.0184, 0.8514, 0.4854], ["Lu", 0.1299, 0.7305, 0.0213], ["O", 0.5646, 0.9155, 0.8719], ["B", 0.6516, 0.6701, 0.3892], ["B", 0.3303, 0.715, 0.1931], ["O", 0.0765, 0.362, 0.0937], ["B", 0.9067, 0.397, 0.9274], ["O", 0.322, 0.0009, 0.2034], ["B", 0.8451, 0.3901, 0.2962], ["Lu", 0.5677, 0.6119, 0.14], ["O", 0.2749, 0.6363, 0.1193], ["O", 0.3001, 0.9809, 0.7678], ["B", 0.4632, 0.3287, 0.1576], ["O", 0.2798, 0.4766, 0.7727], ["Lu", 0.6761, 0.2609, 0.7372], ["O", 0.5002, 0.2944, 0.0415], ["O", 0.4922, 0.9379, 0.5908], ["O", 0.1354, 0.8333, 0.4688], ["Lu", 0.4388, 0.8614, 0.3515], ["O", 0.9856, 0.6818, 0.9215], ["Lu", 0.8129, 0.6228, 0.9323], ["O", 0.5366, 0.2715, 0.2472], ["B", 0.0696, 0.2812, 0.0012], ["O", 0.7488, 0.8307, 0.8435], ["B", 0.5437, 0.4899, 0.6715], ["B", 0.3035, 0.4236, 0.4337], ["O", 0.6119, 0.585, 0.3153], ["O", 0.7006, 0.8109, 0.645], ["O", 0.5574, 0.539, 0.5646], ["O", 0.0425, 0.5572, 0.1541], ["B", 0.2723, 0.7225, 0.7505], ["B", 0.065, 0.1725, 0.3419], ["O", 0.5814, 0.1495, 0.6069], ["O", 0.3704, 0.7555, 0.4978], ["O", 0.3413, 0.197, 0.796], ["O", 0.698, 0.1348, 0.2641], ["O", 0.3482, 0.3103, 0.4407], ["B", 0.981, 0.4396, 0.1229], ["Lu", 0.8596, 0.0246, 0.2759], ["O", 0.7555, 0.7074, 0.1051], ["O", 0.8424, 0.4347, 0.8363], ["O", 0.9153, 0.3798, 0.21], ["Lu", 0.256, 0.4459, 0.158], ["Lu", 0.3243, 0.2169, 0.9778], ["O", 0.7769, 0.8356, 0.2719], ["B", 0.9983, 0.95, 0.8773], ["B", 0.9718, 0.9446, 0.0885], ["B", 0.5339, 0.5691, 0.8747], ["O", 0.651, 0.2684, 0.9107], ["O", 0.4499, 0.7481, 0.1865], ["O", 0.9831, 0.3057, 0.9184], ["O", 0.7313, 0.3442, 0.3076], ["O", 0.6946, 0.2803, 0.1111], ["O", 0.5956, 0.7714, 0.4239], ["O", 0.5309, 0.046, 0.3632], ["B", 0.326, 0.9723, 0.0912], ["Lu", 0.7877, 0.8369, 0.4794], ["O", 0.4207, 0.5564, 0.9093], ["B", 0.3103, 0.0986, 0.7309], ["Lu", 0.3287, 0.3148, 0.6364], ["O", 0.2749, 0.7577, 0.2884], ["O", 0.0244, 0.5194, 0.5317], ["O", 0.0236, 0.0048, 0.1769], ["Lu", 0.9426, 0.3756, 0.6854], ["O", 0.0563, 0.7615, 0.2009], ["O", 0.1983, 0.7159, 0.656], ["O", 0.3862, 0.0391, 0.0101], ["O", 0.4548, 0.4579, 0.1623], ["O", 0.858, 0.1928, 0.7355], ["O", 0.1418, 0.3397, 0.6826], ["O", 0.8262, 0.673, 0.746], ["O", 0.9011, 0.4632, 0.0257], ["B", 0.7938, 0.8087, 0.1609], ["B", 0.0374, 0.6456, 0.2354], ["B", 0.7604, 0.7712, 0.74], ["Lu", 0.6953, 0.4561, 0.4649], ["O", 0.8521, 0.9102, 0.0993], ["O", 0.6183, 0.5854, 0.9549], ["O", 0.5601, 0.5773, 0.7577], ["O", 0.7529, 0.6461, 0.4517], ["O", 0.2305, 0.7263, 0.8593], ["O", 0.038, 0.8945, 0.7883], ["O", 0.5141, 0.3729, 0.6948], ["B", 0.8427, 0.0916, 0.8017], ["B", 0.6757, 0.9313, 0.8431], ["O", 0.0703, 0.5134, 0.7647], ["O", 0.0297, 0.6161, 0.3522], ["B", 0.3226, 0.4831, 0.8849], ["Lu", 0.2118, 0.6406, 0.468], ["Lu", 0.0214, 0.7094, 0.7418], ["Lu", 0.3737, 0.157, 0.3252], ["Lu", 0.2863, 0.9111, 0.5819], ["Lu", 0.161, 0.9224, 0.2943], ["O", 0.8802, 0.4564, 0.3933], ["O", 0.1422, 0.1931, 0.9932]]}, "run_times": ["r²SCAN and HSE06 on the channel's crystal in our DFT code (4 atoms): 11 s on 16 vCPUs (Intel Xeon).", "melt, quench and vibrations of the glass with PET-MAD, 6 runs (120 atoms): 993 to 2,973 s each on 4 vCPUs (AMD EPYC, Intel Xeon).", "r²SCAN relaxation of the glass in our DFT code, 6 runs (120 atoms): 394 to 1,759 s each on 16 vCPUs (Intel Xeon).", "levels of the glass in our DFT code, once with HSE06 and twice with dielectric-dependent PBE0, 6 runs (120 atoms): 572 to 1,559 s each on 16 vCPUs (Intel Xeon).", "melt and quench of the insulator on the channel with PET-MAD, 10 runs (302 atoms): 562 to 1,862 s each on 16 vCPUs (AMD EPYC, Intel Xeon).", "r²SCAN relaxation of the stack in our DFT code, 10 runs (392 atoms): 694 to 1,158 s each on 16 vCPUs (Intel Xeon)."]}